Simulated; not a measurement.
{"formula": "Rb2CrF5", "space_group": "Pnma", "property": "relaxed structure and formation energy", "method": {"name": "r²SCAN+U (U = 1 eV on Cr)", "program": "dft", "known_error": "On oxides and halides with a U in our tests, it missed measured formation enthalpies by 0.03 eV per atom and volumes by 1% on average. Its competing phases and elements may have used any of our builds. Put on one zero, their energies agreed within 0.13 meV per atom in nine of ten, but about one magnetic run in fifty ended in another state."}, "notes": ["A learned potential took the relaxation's first steps, and DFT finished it. No distortion of lower symmetry was looked for, except any that an order of spins or orbitals brings, so the crystal may be unstable against one.", "The hull is built from a list of measured and predicted phases of these elements, in the same method. Most of those were relaxed by a learned potential and then loosely by DFT, which in a few left the potential's cell as it was.", "The energies of the metals with a U, and of O₂, F₂ and Cl₂, each have a shift that is fitted to measured formation enthalpies.", "In our tests on fluorides of Cr and Co, the method favoured the metal's higher valence by about 0.2 eV per metal atom, which bears on the energy above the hull.", "A label such as Rb1 counts that element's sites, in the structure's order.", "The formation energy is relative to bcc Rb, Cr's fitted energy and F₂'s fitted energy.", "In our tests on five chlorides and bromides, the gap in r²SCAN with a U was up to 1.5 eV too narrow. We have tested no fluoride, whose gap may be several eV too narrow.", "r²SCAN+U can choose the wrong magnetic order, or give one to a crystal that really has none."], "values": {"formation_energy_eV_per_atom": -3.13, "energy_above_hull_meV_per_atom": 0, "band_gap_eV": 3.97, "gap_is_direct": false, "least_direct_gap_eV": 3.99, "density_g_per_cm3": 4.09, "volume_Å3_per_atom": 16.13, "magnetic_order": "antiferromagnetic", "kind_of_order_is_decided_in_this_method": true, "net_moment_μB_per_formula_unit": 0.0, "dimensions_of_bonding": 3, "is_polar": false, "nearest_neighbours_Å": {"Cr–F": 1.87, "Rb–F": 2.83}, "neighbours": {"Rb1": "10 F at 2.83 to 3.05 Å", "Rb2": "11 F at 2.88 to 3.31 Å", "Cr": "6 F at 1.87 to 2.00 Å [CrF₆ octahedron]", "F1": "2 Cr at 2.00 Å (180° apart) and 4 Rb (2 at 3.05 and 2 at 3.17 Å)", "F2": "1 Cr at 1.92 Å and 5 Rb (4 at 2.83 to 2.92 and 1 at 3.31 Å)", "F3 and F4": "1 Cr at 1.87 to 1.88 Å and 4 Rb at 2.87 to 3.02 Å"}, "shortest_distances_of_other_pairs_Å": {"Rb–Cr": 3.64, "Rb–Rb": 3.79}, "lowest_mixture_of_other_formulas": [{"formula": "Rb3CrF6", "space_group": "P2_1/c", "share_of_atoms": 0.625, "formation_energy_eV_per_atom": -3.101, "structure_is_by_analogy": true}, {"formula": "RbCrF4", "space_group": "Pbcm", "share_of_atoms": 0.375, "formation_energy_eV_per_atom": -3.106, "structure_is_by_analogy": true}], "energy_above_that_mixture_meV_per_atom": -28}, "measured": ["Measured at an unlisted temperature: a = 7.515 Å, b = 5.724 Å and c = 11.985 Å (Jacoboni et al., Acta Crystallographica B, 1974; COD 1000161). The relaxed volume is 0.1% larger. In the measured cell, the relaxed fractional coordinates put every atom within 0.05 Å of its measured place.", "Measured: volume 16.11 Å³/atom (diffraction)."], "structure": {"cell": {"a": 7.483, "b": 5.75, "c": 11.996}, "sites": [["Rb", "4c", 0.0103, 0.25, 0.2243], ["Rb", "4c", 0.352, 0.25, 0.9162], ["Cr", "4c", 0.3424, 0.25, 0.5618], ["F", "4a", 0, 0, 0], ["F", "4c", 0.2126, 0.25, 0.4235], ["F", "4c", 0.4863, 0.25, 0.6905], ["F", "8d", 0.1955, 0.0137, 0.6181]], "relaxed_in": "r²SCAN+U (U = 1 eV on Cr)", "before_relaxation": {"source": "a measured one from the Crystallography Open Database", "space_group": "Pnma", "cell": {"a": 7.515, "b": 5.724, "c": 11.985}, "sites": [["Rb", "4c", 0.0078, 0.25, 0.2278], ["Rb", "4c", 0.3537, 0.25, 0.9148], ["Cr", "4c", 0.3442, 0.25, 0.5615], ["F", "4a", 0, 0, 0], ["F", "4c", 0.2189, 0.25, 0.4235], ["F", "4c", 0.4871, 0.25, 0.6884], ["F", "8d", 0.2006, 0.0147, 0.6175]]}}, "notes_on_the_results": {"notes": ["Through its 6 F, Cr shares corners with 2 Cr (Cr–F–Cr 180°). That count leaves out Rb.", "Another structure of this formula, one built by analogy with a form of Rb₂MnF₅, in space group P4/mmm, lies 15 meV per atom above the crystal.", "The relaxed crystal is itself among the listed phases, one from the Materials Project, and the Materials Project or the COD lists a sample in its space group.", "Occupations of the d shells' natural orbitals, out of 1 for each spin, with U = 1 eV on Cr: Cr, majority 0.98 × 2, 0.97, 0.25, 0.23 and minority 0.20, 0.19, 0.10, 0.09 × 2.", "The band gap is indirect, from the zone-boundary point k = (0, 0, 0.5) to a point near k = (0, 0.22, 0). The least direct gap lies at a point near k = (0, 0.15, 0). Here k is in the reciprocal axes of the conventional cell."]}, "run_times": {"relaxation_and_ground_state": ["The learned potential PET-OMat, first guess at the structure, which DFT may not use (32 atoms): 8 s on 4 vCPUs (AMD EPYC).", "r²SCAN+U single point, 5 runs (32 atoms, 16 k-points): from 27 s (light settings) to 46 s (spin-polarised) on 4 vCPUs (AMD EPYC), summing to 3.0 min.", "r²SCAN+U single point, 10 runs (spin-polarised): from 9 s (32 atoms, 24 k-points, light settings) to 63 s (64 atoms, 8 k-points, light settings) on 16 vCPUs, summing to 4.3 min.", "r²SCAN+U relaxation (32 atoms, 16 k-points, spin-polarised, 5 steps): 23 s on 16 vCPUs (AMD EPYC).", "r²SCAN+U single point with band energies, 2 runs (32 atoms, 80 k-points, spin-polarised): 92 s (bands at 47 k-points) and 1.7 min (bands at 59 k-points) on 16 vCPUs (AMD EPYC).", "Together these used 2.3 vCPU-hours."]}}